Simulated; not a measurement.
{"formula": "C12H14CoN4O6S2", "space_group": "P2_1/c", "property": "electric field gradients and quadrupole couplings", "method": {"name": "r²SCAN+rVV10", "program": "dft", "known_error": "In our tests on 74 crystals, none a known magnet or with a U, 83 quadrupole couplings lay typically 10% from the measured ones, but small ones can be far off, and in four salts with nearly degenerate d orbitals Fe's Mössbauer splittings were mostly 1.6 to 3 times too large."}, "notes": ["The gradients are for atoms at rest. Vzz is the tensor's principal value of largest size. A coupling is the size of eQVzz/h, for the isotope's tabulated quadrupole moment Q (Stone, IAEA, INDC(NDS)-0833, 2021). A site's number counts its element's sites in the structure's order.", "The gradients are those of the magnetic state, whose order, uneven filling of the orbitals or slight distortion can give a site a gradient or an asymmetry that the structure's symmetry forbids. Where it makes a site's atoms differ, the largest is given. An NQR line leaves out the hyperfine field of that order, which would split it.", "Our tests had no ²H, and no ¹⁴N in a molecule. Where water or a CH₃, NH₃ or NH₄ group turns, a measured coupling is an average, and can be far smaller.", "The remaining notes are on the crystal's structure and ground state.", "Without a U, the gap in r²SCAN+rVV10 of a compound with moments on an open d shell can be several times too narrow.", "r²SCAN+rVV10 can choose the wrong magnetic order, or give one to a crystal that really has none."], "caution": "The crystal's structure or ground state is in some doubt; see the notes after the results.", "values": {"sites": {"Co": {"Vzz_1e21_V_per_m2": -15.9, "asymmetry": 0.25, "Vzz_axis": "at 18° to its shortest bond (to N)", "isotope": "59Co", "quadrupole_coupling_size_MHz": 162, "highest_NQR_line_MHz": 34.5}, "C1": {"Vzz_1e21_V_per_m2": 2.55, "asymmetry": 0.2}, "C2": {"Vzz_1e21_V_per_m2": -2.47, "asymmetry": 0.15}, "C3": {"Vzz_1e21_V_per_m2": -3.37, "asymmetry": 0.04}, "C4": {"Vzz_1e21_V_per_m2": 3.18, "asymmetry": 0.12}, "C5": {"Vzz_1e21_V_per_m2": -2.72, "asymmetry": 0.08}, "C6": {"Vzz_1e21_V_per_m2": -3.1, "asymmetry": 0.05}, "O1": {"Vzz_1e21_V_per_m2": 26.2, "asymmetry": 0.39, "isotope": "17O", "quadrupole_coupling_size_MHz": 16.2, "highest_NQR_line_MHz": 4.73}, "O2": {"Vzz_1e21_V_per_m2": -13.5, "asymmetry": 0.69, "isotope": "17O", "quadrupole_coupling_size_MHz": 8.34, "highest_NQR_line_MHz": 2.32}, "O3": {"Vzz_1e21_V_per_m2": 14.9, "asymmetry": 0.74, "isotope": "17O", "quadrupole_coupling_size_MHz": 9.25, "highest_NQR_line_MHz": 2.56}, "N1": {"Vzz_1e21_V_per_m2": 4.64, "asymmetry": 0.26, "isotope": "14N", "quadrupole_coupling_size_MHz": 2.29, "highest_NQR_line_MHz": 1.87}, "N2": {"Vzz_1e21_V_per_m2": -3.27, "asymmetry": 0.07, "isotope": "14N", "quadrupole_coupling_size_MHz": 1.62, "highest_NQR_line_MHz": 1.24}, "H1": {"Vzz_1e21_V_per_m2": 2.86, "asymmetry": 0.06, "isotope": "2H", "quadrupole_coupling_size_MHz": 0.198, "highest_NQR_line_MHz": 0.151}, "H2": {"Vzz_1e21_V_per_m2": 2.75, "asymmetry": 0.11, "isotope": "2H", "quadrupole_coupling_size_MHz": 0.19, "highest_NQR_line_MHz": 0.148}, "H3": {"Vzz_1e21_V_per_m2": 2.87, "asymmetry": 0.05, "isotope": "2H", "quadrupole_coupling_size_MHz": 0.198, "highest_NQR_line_MHz": 0.151}, "H4": {"Vzz_1e21_V_per_m2": 3.79, "asymmetry": 0.12, "isotope": "2H", "quadrupole_coupling_size_MHz": 0.262, "highest_NQR_line_MHz": 0.204}, "H5": {"Vzz_1e21_V_per_m2": 2.86, "asymmetry": 0.1, "isotope": "2H", "quadrupole_coupling_size_MHz": 0.198, "highest_NQR_line_MHz": 0.153}, "H6": {"Vzz_1e21_V_per_m2": 3.17, "asymmetry": 0.17, "isotope": "2H", "quadrupole_coupling_size_MHz": 0.219, "highest_NQR_line_MHz": 0.173}, "H7": {"Vzz_1e21_V_per_m2": 3.12, "asymmetry": 0.13, "isotope": "2H", "quadrupole_coupling_size_MHz": 0.215, "highest_NQR_line_MHz": 0.169}, "S": {"Vzz_1e21_V_per_m2": 21.6, "asymmetry": 0.15, "isotope": "33S", "quadrupole_coupling_size_MHz": 36.3, "highest_NQR_line_MHz": 18.2}}}, "structure": {"cell": {"a": 5.284, "b": 13.594, "c": 12.011, "beta": 98.04}, "sites": [["Co", "2a", 0, 0, 0], ["C", "4e", 0.0213, 0.1452, 0.4297], ["C", "4e", 0.0689, 0.1563, 0.2336], ["C", "4e", 0.1496, 0.1818, 0.3447], ["C", "4e", 0.1845, 0.5829, 0.1007], ["C", "4e", 0.2604, 0.5583, 0.2118], ["C", "4e", 0.2593, 0.6149, 0.7188], ["O", "4e", 0.2141, 0.5766, 0.3986], ["O", "4e", 0.2954, 0.1058, 0.0233], ["O", "4e", 0.3493, 0.2431, 0.371], ["N", "4e", 0.1331, 0.5962, 0.2917], ["N", "4e", 0.175, 0.5734, 0.6362], ["H", "4e", 0.0808, 0.1656, 0.5165], ["H", "4e", 0.1572, 0.1812, 0.1629], ["H", "4e", 0.2903, 0.5534, 0.0373], ["H", "4e", 0.308, 0.1512, 0.9618], ["H", "4e", 0.4181, 0.5106, 0.2421], ["H", "4e", 0.4215, 0.2372, 0.8026], ["H", "4e", 0.4732, 0.0891, 0.0545], ["S", "4e", 0.3888, 0.6722, 0.8321]], "relaxed_in": "r²SCAN+rVV10", "starting_structure": "a measured one from the Crystallography Open Database"}, "ground_state": {"method": "r²SCAN+rVV10", "program": "dft", "energy_above_hull_meV_per_atom": 316, "magnetic_order": "ferromagnetic", "kind_of_order_is_decided_in_this_method": false}, "notes_on_the_results": {"notes": ["By Löwdin's projections, Co's d orbitals hold 7.23 electrons, and dxy + dx²−y² − (dxz + dyz)/2 − dz² is −0.48, with z along the axis of Vzz. These counts move charge from anions to cations, so they compare only between sites with like neighbours, and to about 0.03 electron. A positive imbalance makes Vzz more positive, but uneven p orbitals, which aren't counted, often outweigh it.", "The remaining notes are on the crystal's structure and ground state.", "Its volume ends 5% smaller than in the measured structure from which it began. The calculation leaves out thermal and zero-point expansion.", "The magnetic order is undecided, since the lowest states are too close to rank with confidence."]}, "run_times": {"this_property": ["r²SCAN+rVV10 single point with electric field gradients (78 atoms, 48 k-points, spin-polarised): 3.5 min on 16 vCPUs (Intel Xeon).", "r²SCAN+rVV10 single point (78 atoms, 48 k-points, spin-polarised): 6.8 min on 16 vCPUs (Intel Xeon).", "Together these used 2.7 vCPU-hours."]}}